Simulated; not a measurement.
{"material": "amorphous SiO₂/largely crystalline HfO₂ with an oxide layer of 75% V and 25% Ta", "family": "dipole layers between amorphous silica and largely crystalline hafnia", "design": {"dopant": "Ta", "codopant": "V", "share": 75}, "added_cations_1e14_per_cm2": {"Ta": 1.81, "V": 5.44}, "method": "Learned potentials made this structure. NEP89 quenched the two films, and PET-MAD relaxed them, and then, with every mass set to 25 u, melted the middle of the stack at 5000 K, held it at 3200 K for 4.5 ps, cooled it to 1400 K in 9 ps and then to 100 K, and relaxed it. r²SCAN at 500 eV (PAW, Γ point, dipole correction) then relaxed it for up to 12 steps, towards 0.12 eV/Å. Atoms tagged 0 stayed where the potentials put them, and those tagged 2 moved as one body. The undoped stacks' and crystalline oxides' values were calculated beforehand in the DFT code, with the same PAW files. A threshold shift is the vacuum step of a blank, which is the same stack with a layer of HfO₂, less this stack's.", "check_against_measurements": "This method missed its check: for six elements, differences between mean shifts were 0.32 V off, where 0.25 was allowed and predicting no change gives 0.44. That supports a large change's direction, and not its size. The other quantities are unchecked. No measured shift was compared for V.", "limits": "There is no silicon channel, gate metal or fixed charge, and the layer was put at the interface by hand. The potentials have no explicit long-range electrostatics. PET-MAD's energies favour large dipoles more than r²SCAN's do, so it probably exaggerates differences between layers. The slab's free faces can set its gap. The melt's height is fixed by an assumed volume for each oxide, which the added thickness mostly repeats.", "note": "This is one small glass. Its step scatters from glass to glass by 0.6 to 1.2 V, depending on the layer, so only the mean of many is a prediction. A state's shares are as the DFT code divides it among the atoms, and another division would give other shares.", "zero_of_the_shifts": "The blank only adds HfO₂ to HfO₂, which should shift nothing, yet its vacuum step lies 0.26 ± 0.05 V from that of the stack with no layer, for an unknown cause. So the zero of these shifts is unsure by about that much, and those from the blank were mostly more negative than the measured ones.", "threshold_shift_of_all_cells_V": {"mean": -0.383, "standard_error": 0.068, "cells": 124, "mean_from_the_stack_with_no_layer": -0.123}, "r2SCAN": {"vacuum_step_hafnia_less_silica_eV": -0.161, "slab_gap_eV": 2.468, "highest_filled_state_shares": {"Si": 0.0, "O": 0.95, "Hf": 0.04, "V": 0.01, "Ta": 0.0}, "lowest_empty_state_shares": {"Si": 0.01, "O": 0.28, "Hf": 0.01, "V": 0.69, "Ta": 0.01}, "threshold_shift_V": -0.236, "largest_force_left_eV_per_angstrom": 0.098, "dopants": {"Ta": {"effective_coordination_number": 4.65, "oxygen_bond_angstrom": 1.944, "share_of_its_oxygens_on_Si": 0.0, "share_of_its_oxygens_on_Hf": 0.89}, "V": {"effective_coordination_number": 3.85, "oxygen_bond_angstrom": 1.706, "share_of_its_oxygens_on_Si": 0.17, "share_of_its_oxygens_on_Hf": 0.7}}, "Si_O_Si_bridges": 45, "oxygens_on_one_Si": 6, "O_O_bonds": 0}, "structure_from_the_learned_potentials": {"cell_angstrom": [10.5, 10.5, 31.0], "elements": "Si O O Si Si Si Si O O Si Si O Si O O O O O O Si O O Si O O O O Si O Si O Si O O O O O O Si O O O Si O Si O Si Si O Si O Si Si O O Si O O O O O O O Si O Si O O O O O O O O O O Hf O O O O O O Hf Hf O Hf Hf Hf Hf O Hf O O Hf Hf Hf O O O O O O Hf Hf O O O O O O O Hf O O Hf O O O O O Hf O Hf O O O O O O O Hf O Hf O Hf Hf O O O Hf O Hf Hf O O O V V V O V O V Ta O O O O O V O Ta O O O O O O O O O", "tags": "1110011111001010100011011001101010001010101110000111001010011011011101011112112112111111121112112111212211211121221112212111221212211211211122111111111111111111111111111111", "positions_angstrom": [[0.867, 0.441, 13.19], [4.176, 4.434, 10.716], [3.282, 8.361, 11.996], [3.596, 3.694, 6.703], [5.059, 10.08, 8.523], [8.129, 6.002, 13.064], [0.087, 6.541, 14.319], [9.936, 10.411, 12.58], [8.992, 2.316, 15.462], [1.785, 8.348, 12.653], [6.963, 6.134, 8.29], [6.933, 4.547, 8.581], [9.91, 9.504, 11.182], [4.485, 0.013, 5.313], [5.347, 4.784, 14.996], [4.47, 0.942, 7.827], [1.606, 1.03, 11.878], [0.477, 1.61, 7.97], [4.698, 9.013, 7.375], [1.615, 8.083, 7.162], [3.589, 5.524, 13.077], [10.234, 5.695, 9.495], [4.222, 6.594, 6.656], [9.618, 6.598, 13.001], [10.088, 3.592, 11.354], [10.227, 4.294, 7.312], [6.672, 10.283, 8.69], [4.413, 9.396, 11.432], [3.189, 2.958, 12.581], [5.058, 1.201, 6.31], [7.649, 3.595, 10.881], [3.952, 9.093, 5.911], [10.052, 10.4, 9.832], [4.401, 7.62, 5.375], [2.312, 8.982, 5.953], [0.42, 6.954, 7.09], [1.48, 7.119, 13.682], [8.428, 6.353, 7.588], [4.269, 3.173, 9.689], [5.656, 6.439, 7.398], [0.697, 8.506, 11.433], [4.059, 3.789, 8.251], [3.114, 1.564, 11.723], [3.28, 1.991, 10.177], [7.118, 3.206, 9.445], [4.502, 2.638, 5.859], [7.608, 0.792, 7.791], [0.862, 3.185, 7.787], [8.03, 2.126, 8.662], [7.128, 7.857, 10.956], [1.684, 9.629, 13.656], [0.528, 4.541, 10.386], [9.959, 5.845, 7.828], [2.048, 3.235, 6.687], [8.495, 8.719, 11.078], [10.395, 0.1, 8.224], [6.859, 7.253, 9.479], [1.39, 3.783, 9.214], [3.802, 5.15, 6.055], [4.255, 9.662, 9.841], [6.308, 1.992, 15.208], [8.996, 0.065, 7.362], [8.305, 1.885, 12.834], [3.128, 4.478, 11.948], [0.916, 9.347, 7.963], [8.637, 3.276, 12.099], [5.716, 2.48, 9.722], [5.896, 8.749, 11.569], [6.688, 1.162, 6.474], [1.689, 5.031, 11.42], [2.917, 7.122, 7.571], [7.244, 6.501, 11.835], [5.104, 6.903, 19.326], [0.906, 8.272, 21.208], [3.955, 2.558, 21.546], [6.801, 0.34, 25.687], [2.678, 9.384, 17.767], [3.398, 2.802, 15.556], [8.731, 6.116, 24.047], [6.924, 4.734, 19.056], [6.965, 7.467, 16.866], [9.995, 4.076, 23.306], [5.253, 1.956, 18.033], [7.869, 2.96, 19.867], [7.894, 0.994, 14.607], [6.501, 3.828, 21.302], [9.64, 7.801, 19.94], [2.266, 6.741, 20.766], [10.341, 2.486, 22.066], [5.328, 5.916, 24.557], [6.395, 8.658, 21.766], [5.701, 2.419, 22.669], [4.716, 4.736, 17.63], [3.641, 9.508, 24.515], [4.215, 1.492, 19.891], [10.336, 5.994, 22.755], [7.667, 7.694, 23.341], [1.241, 0.807, 21.542], [6.138, 1.535, 20.568], [3.538, 7.817, 22.047], [6.713, 4.918, 25.531], [7.797, 1.216, 18.599], [0.433, 7.617, 23.811], [5.561, 9.959, 24.497], [0.253, 4.356, 19.439], [9.329, 8.663, 18.033], [7.475, 2.783, 23.598], [6.279, 6.204, 22.73], [2.152, 5.623, 18.859], [3.904, 5.342, 21.034], [2.053, 2.579, 23.432], [3.886, 10.477, 21.394], [2.805, 0.651, 23.26], [6.126, 7.987, 24.667], [1.146, 8.858, 16.559], [5.952, 5.65, 20.803], [0.288, 6.059, 20.632], [6.446, 0.372, 22.88], [4.687, 4.203, 23.534], [9.284, 4.061, 20.81], [3.574, 6.648, 25.059], [2.919, 4.048, 22.482], [3.108, 5.817, 15.925], [4.708, 8.82, 20.478], [8.609, 9.374, 23.958], [9.953, 0.908, 23.402], [6.486, 9.586, 19.463], [8.966, 2.503, 25.636], [8.269, 4.414, 13.21], [1.902, 5.742, 23.025], [4.521, 1.394, 24.084], [5.188, 3.167, 16.305], [6.535, 10.28, 16.722], [8.243, 1.032, 24.518], [7.396, 6.579, 14.396], [10.311, 9.367, 22.672], [8.367, 4.159, 24.732], [9.234, 9.669, 20.82], [9.1, 7.473, 21.952], [1.35, 3.714, 21.087], [2.524, 7.775, 23.815], [1.52, 9.706, 23.563], [7.406, 10.426, 21.084], [9.566, 3.907, 16.276], [7.763, 6.962, 19.828], [9.33, 10.221, 15.657], [2.933, 8.066, 19.437], [1.126, 0.972, 19.808], [9.968, 8.885, 16.461], [6.618, 7.882, 15.173], [3.787, 7.912, 17.064], [1.919, 1.985, 15.857], [7.836, 4.899, 16.514], [4.179, 5.92, 14.667], [7.81, 6.084, 18.01], [10.33, 2.016, 19.728], [1.083, 9.998, 18.982], [4.175, 0.375, 12.129], [9.785, 7.498, 15.4], [7.104, 9.297, 14.454], [6.366, 0.406, 18.179], [0.132, 5.102, 15.016], [3.752, 6.268, 18.012], [4.958, 7.536, 14.694], [4.276, 10.212, 18.829], [0.977, 2.987, 16.827], [2.4, 1.913, 19.158], [2.459, 0.623, 16.655], [8.499, 1.698, 21.4], [9.257, 3.572, 18.272], [0.979, 1.526, 14.394], [9.696, 6.071, 18.326]]}, "structure_after_r2SCAN": {"cell_angstrom": [10.5, 10.5, 31.0], "elements": "Si O O Si Si Si Si O O Si Si O Si O O O O O O Si O O Si O O O O Si O Si O Si O O O O O O Si O O O Si O Si O Si Si O Si O Si Si O O Si O O O O O O O Si O Si O O O O O O O O O O Hf O O O O O O Hf Hf O Hf Hf Hf Hf O Hf O O Hf Hf Hf O O O O O O Hf Hf O O O O O O O Hf O O Hf O O O O O Hf O Hf O O O O O O O Hf O Hf O Hf Hf O O O Hf O Hf Hf O O O V V V O V O V Ta O O O O O V O Ta O O O O O O O O O", "tags": "1110011111001010100011011001101010001010101110000111001010011011011101011112112112111111121112112111212211211121221112212111221212211211211122111111111111111111111111111111", "positions_angstrom": [[0.904, 0.558, 13.136], [4.265, 4.488, 10.696], [3.401, 8.488, 12.01], [3.596, 3.694, 6.703], [5.059, 10.08, 8.523], [8.284, 6.207, 13.079], [0.322, 6.719, 14.279], [9.986, 10.515, 12.521], [8.863, 2.675, 15.715], [1.9, 8.498, 12.615], [6.963, 6.134, 8.29], [6.933, 4.547, 8.581], [9.979, 9.571, 11.168], [4.485, 0.013, 5.313], [5.598, 5.203, 14.968], [4.47, 0.942, 7.827], [1.681, 1.063, 11.81], [0.477, 1.61, 7.97], [4.698, 9.013, 7.375], [1.615, 8.083, 7.162], [3.724, 5.583, 13.053], [10.272, 5.737, 9.482], [4.222, 6.594, 6.656], [9.802, 6.729, 13.001], [10.175, 3.743, 11.411], [10.227, 4.294, 7.312], [6.672, 10.283, 8.69], [4.522, 9.502, 11.428], [3.223, 3.029, 12.54], [5.058, 1.201, 6.31], [7.743, 3.63, 10.893], [3.952, 9.093, 5.911], [10.084, 10.461, 9.821], [4.401, 7.62, 5.375], [2.312, 8.982, 5.953], [0.42, 6.954, 7.09], [1.707, 7.23, 13.604], [8.428, 6.353, 7.588], [4.328, 3.213, 9.688], [5.656, 6.439, 7.398], [0.799, 8.614, 11.407], [4.059, 3.789, 8.251], [3.174, 1.633, 11.689], [3.324, 2.043, 10.145], [7.167, 3.225, 9.474], [4.502, 2.638, 5.859], [7.608, 0.792, 7.791], [0.862, 3.185, 7.787], [8.03, 2.126, 8.662], [7.206, 7.919, 10.919], [1.719, 9.753, 13.641], [0.602, 4.617, 10.38], [9.959, 5.845, 7.828], [2.048, 3.235, 6.687], [8.59, 8.752, 11.024], [10.395, 0.1, 8.224], [6.879, 7.262, 9.476], [1.39, 3.783, 9.214], [3.802, 5.15, 6.055], [4.269, 9.692, 9.845], [6.236, 2.377, 15.072], [8.996, 0.065, 7.362], [8.48, 2.094, 12.968], [3.215, 4.559, 11.928], [0.916, 9.347, 7.963], [8.729, 3.447, 12.148], [5.765, 2.506, 9.766], [6.006, 8.851, 11.528], [6.688, 1.162, 6.474], [1.797, 5.13, 11.362], [2.917, 7.122, 7.571], [7.367, 6.599, 11.836], [5.557, 7.549, 19.223], [1.346, 8.989, 21.149], [4.402, 3.244, 21.495], [7.252, 1.048, 25.645], [3.042, 9.917, 17.723], [3.424, 3.363, 15.39], [9.182, 6.825, 24.005], [7.396, 5.438, 18.955], [7.067, 7.951, 16.742], [10.446, 4.784, 23.263], [5.653, 2.498, 17.943], [8.296, 3.674, 19.85], [7.892, 1.321, 14.745], [6.94, 4.531, 21.243], [10.043, 8.443, 19.935], [2.686, 7.397, 20.762], [10.794, 3.187, 22.03], [5.779, 6.625, 24.514], [6.818, 9.358, 21.707], [6.143, 3.144, 22.644], [4.999, 5.222, 17.602], [4.092, 10.216, 24.473], [4.632, 2.116, 19.861], [10.786, 6.697, 22.748], [8.118, 8.403, 23.298], [1.733, 1.53, 21.472], [6.572, 2.228, 20.46], [3.973, 8.516, 22.003], [7.164, 5.626, 25.488], [8.275, 1.912, 18.587], [0.884, 8.326, 23.768], [6.012, 10.667, 24.454], [0.674, 5.088, 19.427], [9.349, 8.973, 17.871], [7.926, 3.491, 23.555], [6.738, 6.905, 22.68], [2.53, 6.231, 18.848], [4.355, 6.059, 20.976], [2.504, 3.288, 23.389], [4.359, 11.159, 21.373], [3.256, 1.36, 23.217], [6.577, 8.695, 24.625], [1.335, 9.359, 16.727], [6.451, 6.364, 20.734], [0.71, 6.757, 20.666], [6.897, 1.08, 22.837], [5.138, 4.912, 23.491], [9.716, 4.744, 20.793], [4.025, 7.356, 25.016], [3.373, 4.746, 22.434], [3.363, 6.235, 15.892], [5.113, 9.478, 20.44], [9.06, 10.082, 23.916], [10.404, 1.616, 23.36], [6.887, 10.296, 19.405], [9.416, 3.212, 25.594], [8.356, 4.614, 13.235], [2.352, 6.451, 22.982], [4.972, 2.102, 24.041], [5.229, 3.594, 16.187], [7.1, 10.962, 16.686], [8.694, 1.74, 24.475], [7.631, 6.985, 14.347], [10.765, 10.066, 22.63], [8.818, 4.867, 24.69], [9.649, 10.351, 20.743], [9.566, 8.194, 21.934], [1.801, 4.434, 21.056], [2.975, 8.484, 23.772], [1.97, 10.415, 23.521], [7.839, 11.131, 21.037], [9.819, 4.2, 16.281], [8.172, 7.588, 19.886], [9.588, 10.519, 15.5], [3.356, 8.65, 19.394], [1.565, 1.673, 19.738], [10.206, 9.226, 16.362], [6.713, 8.236, 15.067], [4.077, 8.402, 16.974], [2.132, 2.255, 15.642], [8.457, 5.662, 16.516], [4.33, 6.232, 14.568], [8.269, 6.843, 17.955], [10.769, 2.708, 19.726], [1.482, 10.685, 18.934], [4.28, 0.485, 12.103], [10.183, 7.805, 15.337], [7.144, 9.708, 14.438], [6.865, 1.102, 18.152], [0.426, 5.296, 14.989], [4.164, 6.815, 18.018], [5.091, 7.846, 14.494], [4.574, 10.807, 18.821], [1.11, 3.023, 16.699], [2.849, 2.607, 19.072], [2.952, 0.997, 16.403], [8.918, 2.398, 21.372], [9.726, 4.222, 18.26], [1.093, 1.709, 14.275], [10.157, 6.74, 18.447]]}, "run_times": ["melt and quench of 2 cells with the learned potential PET-MAD, 64 runs (172 atoms): 4,335 to 5,712 s each on 4 vCPUs (AMD EPYC).", "r²SCAN relaxation, 128 runs (172 atoms): 114 to 1,247 s each on 16 vCPUs (AMD EPYC, Intel Xeon).", "HSE06 single point, 4 runs (172 atoms): 740 to 2,369 s each on 16 vCPUs (AMD EPYC, Intel Xeon)."]}